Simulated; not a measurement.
{"formula": "Ce2O2(CN2)", "space_group": "P6_3/mmc", "property": "magnetic ground state among collinear orders", "method": {"name": "r²SCAN", "program": "dft", "known_error": "On compounds of Ce, Yb and the actinides in our tests, it told rightly whether a magnet has a net moment or is an antiferromagnet in 29 of 41, and gave moments to 30 of 43 that have no magnetic order. Its competing phases and elements may have used any of our builds. Put on one zero, their energies agreed within 0.13 meV per atom in nine of ten, but about one magnetic run in fifty ended in another state."}, "notes": ["The moments are spins alone, and a site's is that within a sphere whose radius is about 0.4 of its atom's shortest bond.", "r²SCAN leaves the 4f electron of trivalent Ce at the Fermi level, which can make an insulator a metal. A partly filled 4f shell has several states in r²SCAN, and a calculation can end in one that is up to 0.1 eV per atom above the lowest.", "Beside the open 4f shell of trivalent Ce, Eu or Yb, the gap in r²SCAN usually opens at the 4f levels, and was 4 to 8 times too narrow in our tests on five oxides.", "The moment on Ce is the spin alone, without the orbital moment, which opposes the spin and is usually larger."], "caution": "Some of these results are doubtful; see the notes after them.", "structure": {"cell": {"a": 3.937, "c": 16.72}, "sites": [["Ce", "4f", "1/3", "2/3", 0.0909], ["C", "2b", 0, 0, 0.25], ["O", "4f", "1/3", "2/3", 0.5519], ["N", "4e", 0, 0, 0.1765]], "relaxed_in": "r²SCAN", "starting_structure": "a guess, made by putting other elements into another crystal's structure, and relaxing or resizing it with learned potentials"}, "values": {"magnetic_order": "antiferromagnetic", "kind_of_order_is_decided_in_this_method": true, "net_moment_μB_per_formula_unit": 0.0, "site_moments_μB": {"Ce": [0.91, -0.91]}, "list_of_orders": [{"order": "the ground state's order (spins opposed in all of the Ce–Ce pairs at 3.80 Å and all at 5.32 Å)", "energy_meV_per_magnetic_atom": -3.2}, {"order": "spins opposed in all of the Ce–Ce pairs at 3.80 Å and none at 5.32 Å", "energy_meV_per_magnetic_atom": -3.0}, {"order": "spins opposed in half of the Ce–Ce pairs at 3.80 Å and half at 5.32 Å", "energy_meV_per_magnetic_atom": -1.6}, {"order": "spins opposed in 2/3 of the Ce–Ce pairs at 3.80 Å and all at 5.32 Å", "energy_meV_per_magnetic_atom": -0.4}, {"order": "parallel spins", "energy_meV_per_magnetic_atom": 0}]}, "ground_state": {"method": "r²SCAN", "program": "dft", "energy_above_hull_meV_per_atom": 0}, "notes_on_the_results": {"notes": ["By their coarse meshes of k-points, the list's energies can be several meV off.", "Spins are opposed in all of the Ce–Ce pairs at 3.80 Å and in none at 3.94 Å. The spins form alternating (001) layers, 3.0 to 5.3 Å apart.", "This is the lowest state found from ten collinear starts. The list's distances and energies, per Ce, are from rougher runs with fewer k-points, on the structure relaxed from parallel spins. With the full k-points, and relaxed only where that promised a gain, this state lies 3.2 meV per Ce below parallel spins. Relaxing this order promised next to no gain, so its structure is the one to which the parallel start relaxed. In rougher runs, whose k-points may differ, another magnetic order lies only 1.6 meV per Ce above the one that is given, and has a gap in r²SCAN that is about 0.3 eV narrower. The list leaves out further states, from −0.1 up."]}}